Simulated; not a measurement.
{"material": "amorphous Zr₅₄La₃₁Hf₁₅ oxide", "nominal_atomic_percent": {"Hf": 5.27, "La": 10.9, "O": 64.85, "Zr": 18.98}, "how_its_cells_were_made": "The learned potential PET-MAD-S 1.6 cooled 6 melts of about 100 atoms (starting temperature 4100 to 4400 K) at 90 to 98 K/ps, with its pressure corrected to DFT's, to 45% of their starting temperature, and then to 300 K in a few ps. VASP, in r²SCAN+rVV10 without spin, then relaxed each glass's atoms and volume at 0 K. Springs kept the hot anions from pairing. So fast a quench leaves more disorder than a real glass has, and the composition may really crystallise or unmix.", "cell": "Number 1 of 6. One cell's values scatter about the glass's.", "atoms_in_the_cell": {"Hf": 5, "La": 10, "O": 63, "Zr": 19}, "structure": {"method": "A learned potential's quench, last relaxed in r²SCAN+rVV10 by our DFT code.", "cubic_cell_side_angstrom": 10.907, "positions_angstrom": {"Hf": [[4.23, 0.54, 7.89], [3.94, 8.26, 7.37], [5.05, 3.8, 2.75], [0.45, 4.2, 10.55], [4.23, 0.48, 1.04]], "La": [[3.53, 3.37, 9.88], [1.04, 9.52, 6.61], [6.54, 3.19, 5.79], [4.12, 7.0, 1.3], [2.71, 1.39, 4.64], [7.77, 1.65, 10.08], [0.39, 1.76, 8.12], [7.7, 9.14, 1.52], [7.46, 10.4, 6.43], [3.52, 5.48, 5.35]], "O": [[10.35, 5.68, 7.33], [4.38, 2.93, 4.47], [4.44, 1.11, 9.84], [3.55, 10.7, 2.94], [2.69, 7.49, 9.33], [8.15, 1.42, 5.14], [4.46, 2.52, 1.28], [2.26, 7.19, 6.79], [8.65, 10.28, 3.65], [10.67, 8.07, 8.2], [0.89, 9.01, 4.41], [7.74, 7.92, 5.3], [9.66, 9.33, 6.09], [6.16, 0.27, 1.6], [4.74, 7.66, 5.6], [9.02, 0.45, 8.27], [9.08, 5.39, 1.05], [0.66, 10.33, 9.17], [1.45, 4.49, 4.83], [7.66, 5.58, 6.77], [10.15, 6.83, 5.19], [9.84, 0.4, 0.04], [2.2, 4.63, 0.62], [8.52, 4.91, 4.02], [4.22, 9.46, 0.07], [8.03, 8.61, 8.21], [2.03, 10.84, 0.81], [2.73, 1.74, 7.45], [7.18, 3.37, 8.27], [5.89, 8.04, 3.0], [0.16, 6.18, 10.27], [10.74, 3.31, 1.36], [9.77, 3.32, 6.54], [3.52, 10.05, 5.85], [2.01, 2.35, 2.61], [10.55, 8.84, 2.22], [7.4, 10.19, 10.24], [8.6, 7.37, 2.75], [0.26, 5.82, 2.63], [5.29, 7.18, 8.39], [9.81, 3.22, 9.51], [1.53, 4.46, 8.76], [6.38, 7.49, 0.19], [3.16, 8.12, 3.08], [9.27, 8.3, 10.86], [5.49, 9.69, 7.91], [2.97, 9.82, 8.29], [5.42, 4.87, 10.12], [10.38, 3.13, 3.86], [5.73, 5.14, 4.53], [7.55, 3.42, 0.68], [5.79, 1.27, 6.94], [6.07, 5.46, 2.01], [1.33, 2.25, 10.37], [1.62, 8.12, 0.84], [0.51, 0.9, 5.79], [6.01, 10.62, 4.44], [0.51, 0.34, 3.0], [8.98, 1.59, 2.38], [3.46, 5.12, 2.9], [7.94, 5.81, 9.3], [6.84, 2.89, 3.26], [4.66, 4.44, 7.21]], "Zr": [[1.14, 6.47, 8.46], [8.84, 3.7, 2.36], [8.94, 4.34, 8.1], [10.05, 1.19, 4.32], [6.06, 5.32, 8.23], [4.57, 9.18, 4.2], [10.43, 7.05, 1.19], [9.61, 9.74, 9.43], [1.57, 4.26, 2.64], [7.18, 0.89, 3.27], [9.05, 7.33, 6.91], [1.62, 9.4, 2.54], [7.04, 6.56, 3.97], [10.36, 4.78, 5.17], [0.38, 1.29, 1.13], [2.28, 9.35, 10.19], [6.42, 8.66, 9.42], [7.2, 5.44, 0.26], [9.76, 8.54, 4.13]]}}, "density": {"method": "The volume that VASP's r²SCAN+rVV10 gave after the learned potential's quench.", "known_error": "It was 4% from the measured density (root mean square) in 45 oxide glasses and dense films.", "g_per_cm3": 6.43}, "thermal_conductivity": {"method": "Calculated by the harmonic theory of Allen and Feldman, in r²SCAN+rVV10 without spin, by our plane-wave PAW DFT code. That relaxed the cell's atoms again at its volume, to 0.003 eV/Å, and found its force constants by perturbation theory, at 500 eV and Γ. They were interpolated to 4×4×4 wavevectors, with the long-ranged forces of the Born charges. A mode's diffusivity sums its couplings to the others by the heat flux, and we gave that sum's delta function a Gaussian's standard deviation of 1.1 meV, which is four spacings of the lower half of the modes. The modes have Bose–Einstein statistics, and the structure is frozen at every temperature. Anharmonicity, the long free paths of sound waves, any electrons' heat and a film's interfaces are left out.", "known_error": "It usually reads low, and it failed its check on films. For about 55 bulk oxide glasses at room temperature, it gave a median 0.8 of the measured value, and 0.65 to 1.1 for eight in ten. About a quarter of those were measured as diffusivities, which we multiplied by our own heat capacities. For 19 oxide and nitride films the median was 0.8 too, but that range was 0.5 to 1.6, and it predicted the changes between one laboratory's films no better than assuming none. In–Zn and In–Ga–Zn oxides read 0.45 to 0.75, and no oxide of Hf or Zr could be checked. Other temperatures are nearly unchecked, and the cold values can be much lower still, as Si₃N₄'s was at 100 K.", "cautions": ["Some of these results are doubtful; see the notes after them."], "at_300_k_w_per_m_k": 0.886, "along_x_y_and_z_at_300_k_w_per_m_k": [0.882, 0.863, 0.914], "by_temperature_w_per_m_k": {"100 K": 0.454, "150 K": 0.625, "200 K": 0.746, "250 K": 0.829, "300 K": 0.886, "400 K": 0.955, "500 K": 0.993, "600 K": 1.01}, "notes_on_the_results": {"cautions": ["In this cell, some interpolated modes away from Γ are imaginary, and are left out.", "In this cell, halving or doubling the Gaussian changes the value at 100 K by 17%."]}}, "dielectric_response": {"method": "Perturbation theory in r²SCAN+rVV10 by our DFT code, on a shifted 2×2×2 mesh, with the ions' part from the harmonic modes at Γ. One soft mode can dominate that part in a cell.", "known_error": "These weren't themselves checked against measurements. In 356 oxide cells both constants were a median 2% above those of a method in VASP, whose static constant erred by about 25% against measured oxides. That one was 1.6 to 1.8 times too high for five of nine films with much La or Zr, and only 0.4 to 0.6 of the four highest measured constants, those of Nb₂O₅, SrTa₂O₆, LaLuO₃ and a bismuth borate.", "electronic_dielectric_constant": 4.58, "static_dielectric_constant": 28.3, "mean_born_charges_e": {"Hf": 5.0, "La": 4.3, "O": -2.62, "Zr": 5.12}}, "run_times": ["r²SCAN+rVV10 relaxation, perturbation theory with a field and Allen–Feldman sums in our DFT code (97 atoms): 600 s on 16 vCPUs (AMD EPYC)."]}